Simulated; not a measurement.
{"formula": "Ba3Ga2Sn4", "space_group": "C2/m", "property": "optical response and colour of a metal", "method": {"name": "r²SCAN", "program": "dft", "known_error": "In our tests on 21 metals, its reflectance near 633 nm missed the measured one by 4 percentage points in the median, but by 19 to 28 in copper, TiN and AuAl₂, and in an earlier test by 38 in VN."}, "notes": ["The spectrum is that of independent particles, without local fields or spin–orbit coupling. The free electrons' damping isn't calculated, but taken as 0.1 eV. The transitions between bands are smeared by 0.1 eV, and their lifetimes, which would smooth peaks and dips, are left out.", "A reflectance is a flat surface's at normal incidence, and the colour is that of its mirror reflection in daylight. They and ε are means over polarisations. The film is free-standing and has that mean ε, and the sunlight is AM1.5G. The sphere is far smaller than the wavelength, and a value for a range is a mean over photon energy."], "structure": {"cell": {"a": 13.557, "b": 4.668, "c": 9.726, "beta": 108.8}, "sites": [["Ba", "2a", 0, 0, 0], ["Ba", "4i", 0.3862, 0, 0.3223], ["Ga", "4i", 0.2923, 0, 0.657], ["Sn", "4i", 0.1139, 0, 0.3924], ["Sn", "4i", 0.294, 0, 0.9466]], "relaxed_in": "r²SCAN", "starting_structure": "a calculated one from the Alexandria database"}, "values": {"unscreened_plasma_energy_of_free_electrons_eV": null, "polarisation_of_plasmon_and_onset": "none, as they are those of the mean ε", "lowest_plasmon_eV": null, "interband_onset_eV": null, "reflectance_percent": {"450 nm": 54, "550 nm": 51, "633 nm": 50, "650 nm": 49}, "permittivity_at_633_nm": {"ε1": 11, "ε2": 21}, "interband_ε2": {"0.5 eV": 15, "0.75 eV": 18, "1 eV": 24, "1.25 eV": 23, "1.5 eV": 21, "2 eV": 22, "3 eV": 18, "5 eV": 5.6}, "colour_CIELAB": {"L*": 77, "a*": 0, "b*": -3, "C*": 3}, "sunlight_absorbed_by_an_opaque_piece_percent": 49, "daylight_through_a_10_nm_film_percent": 20, "width_of_hyperbolic_range_eV": 0.0, "absorption_of_a_small_sphere_in_water_um2_per_um3": {"400 to 700 nm": 11, "700 to 1350 nm": 3.8}, "mean_interband_ε2_from_800_to_2500_nm": 20}, "ground_state": {"method": "r²SCAN", "program": "dft", "energy_above_hull_meV_per_atom": 28, "magnetic_order": "none"}, "notes_on_the_results": {"notes": ["In this method it is a semimetal, whose few free carriers depend on how the Fermi level is smeared. Their plasma energy comes out about 1.3 eV (1.4 at 25° from c, 1.4 along b and 1.2 at 44° from a), which is too rough to count as a value, and the plasmon gets none either.", "Up to 8 eV, the mean ε₂ of the transitions between bands has local peaks of 24 at 1.1 eV and 23 at 2.3 eV. It is already over 1 at 0.3 eV, the lowest energy that is looked at, so no onset is given.", "At 633 nm, depending on the polarisation, the reflectance runs from 46 to 52%, a contrast of 6 points.", "The absorption of a small sphere of it in water has no strong, clear peak between 0.5 and 5 eV, but rises to 98 μm² per μm³ by 5 eV. The sphere's plasmon needs ε₁ near −3.5 and a small ε₂.", "From 2.48 eV to 3.39 eV, ε₁ is negative for one polarisation and positive for another. But to count as hyperbolic it has to be larger in size than ε₂ in both, and no such range is 0.05 eV wide. Within that stretch it comes nearest at 2.78 eV, where ε is −6.6 + 22i along b and 5.2 + 17i perpendicular to the bc plane.", "The remaining notes are on the crystal's structure and ground state.", "Another structure of this formula, one from Alexandria in space group C2/m too but with its atoms arranged differently, lies 13 meV per atom below the crystal."]}, "run_times": {"this_property": ["r²SCAN single point with independent-particle optics (9 atoms, 240 k-points, 150 bands, k·p interpolation between the k-points): 42 s on 16 vCPUs (AMD EPYC)."]}}